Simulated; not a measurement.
{"formula": "Nb2RhGa", "space_group": "Pmmm", "property": "plasma frequency and Fermi velocity", "method": {"name": "r²SCAN", "program": "The DFT code and BoltzTraP2 26.3.1", "known_error": "In our tests on 28 metals, its plasma frequencies missed the measured ones by 13% in the median and were mostly too high, most of all in the magnets Fe and FeSn, at 1.7 and 2.6 times the measured."}, "notes": ["BoltzTraP2 interpolated the bands from 1284 irreducible k-points. The sums over the Fermi surface are at 300 K, without spin–orbit coupling. The plasma frequency is Drude's, unscreened. All electrons are taken to have one mean free path λ, which isn't calculated. Correlations that make electrons heavier are left out."], "structure": {"cell": {"a": 2.845, "b": 4.079, "c": 5.464}, "sites": [["Nb", "2q", 0, 0, 0.2464], ["Rh", "1f", 0.5, 0.5, 0], ["Ga", "1h", 0.5, 0.5, 0.5]], "relaxed_in": "r²SCAN", "starting_structure": "a calculated one from the Alexandria database"}, "values": {"plasma_frequency_eV": 5.72, "rms_fermi_velocity_1e5_m_per_s": 5.98, "resistivity_times_mean_free_path_1e-16_ohm_m2": 9.89, "lowest_plasma_frequency_eV": 5.25, "highest_plasma_frequency_eV": 6.27, "resistivity_times_mean_free_path_along_best_axis_1e-16_ohm_m2": 8.83, "resistivity_times_mean_free_path_along_worst_axis_1e-16_ohm_m2": 12.9}, "ground_state": {"method": "r²SCAN", "program": "dft", "energy_above_hull_meV_per_atom": 76, "magnetic_order": "none"}, "notes_on_the_results": {"notes": ["The plasma frequency is 6.27 eV along c, 5.60 along a and 5.25 along b, with a root mean square of 5.72. On their own k-mesh, these sums have 0.56 states per eV and atom at the Fermi level.", "The resistivity times λ is 8.83 × 10⁻¹⁶ Ω m² along c, 8.89 along a and 12.9 along b, with a harmonic mean of 9.89."]}, "run_times": {"this_property": ["r²SCAN single point with band energies, 4 runs (4 atoms, 672 k-points): from 8 s (bands at 192 k-points) to 12 s (bands at 320 k-points) on 4 vCPUs (AMD EPYC), summing to 42 s.", "r²SCAN single point with band energies (4 atoms, 672 k-points, bands at 1,284 k-points): 7 s on 16 vCPUs (AMD EPYC).", "BoltzTraP2, band interpolation and Boltzmann transport, 3 runs (4 atoms, 4 bands): from 10 s (192 irreducible k-points) to 25 s (1,284 irreducible k-points) on 4 vCPUs, summing to 49 s.", "Together these used 7.9 vCPU-minutes."]}}